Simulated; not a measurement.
{"formula": "Mn15Si26", "space_group": "I-42d", "property": "relaxed structure and ground state", "method": {"name": "optB86b-vdW", "program": "VASP 6.6.1", "in_general": "The crystal is relaxed with density functional theory in VASP, a plane-wave PAW code, using optB86b-vdW, a nonlocal van der Waals functional, with spin. DFT starts from a learned potential's guess (PET-MAD or PET-OMat) where that lies near the starting structure, and from the starting structure too where the guess goes far. A few collinear magnetic orders are tried wherever a moment survives, and the relaxation keeps the starting symmetry unless such an order lowers it. All this is at 0 K, for perfectly ordered crystals, without zero-point energy, spin–orbit coupling or a Hubbard U. VASP gives the energies, forces and stresses, and our own optimiser moves the atoms and the cell, with the stress corrected for the finite cutoff."}, "caution": "Some of these results are doubtful; see the notes after them.", "structure": {"cell": {"a": 5.475, "c": 64.936}, "sites": [["Mn", "4a", 0, 0, 0], ["Mn", "8c", 0, 0, 0.0662], ["Mn", "8c", 0, 0, 0.1336], ["Mn", "8c", 0, 0, 0.1988], ["Mn", "8c", 0, 0, 0.2673], ["Mn", "8c", 0, 0, 0.3318], ["Mn", "8c", 0, 0, 0.4011], ["Mn", "8c", 0, 0, 0.4652], ["Si", "8d", 0.3462, 0.25, 0.125], ["Si", "16e", 0.1549, 0.6974, 0.2197], ["Si", "16e", 0.154, 0.2122, 0.8955], ["Si", "16e", 0.1538, 0.7302, 0.4896], ["Si", "16e", 0.1635, 0.1687, 0.4329], ["Si", "16e", 0.1569, 0.1855, 0.1647], ["Si", "16e", 0.1597, 0.676, 0.9512]], "relaxed_in": "optB86b-vdW", "starting_structure": "a measured one from the Crystallography Open Database", "before_relaxation": {"space_group": "I-42d", "cell": {"a": 5.531, "c": 65.311}, "sites": [["Mn", "4a", 0, 0, 0], ["Mn", "8c", 0, 0, 0.0653], ["Mn", "8c", 0, 0, 0.133], ["Mn", "8c", 0, 0, 0.1996], ["Mn", "8c", 0, 0, 0.2669], ["Mn", "8c", 0, 0, 0.3326], ["Mn", "8c", 0, 0, 0.4013], ["Mn", "8c", 0, 0, 0.4644], ["Si", "8d", 0.3479, 0.25, 0.125], ["Si", "16e", 0.1485, 0.6811, 0.2189], ["Si", "16e", 0.1523, 0.2256, 0.8937], ["Si", "16e", 0.1555, 0.7161, 0.4881], ["Si", "16e", 0.1566, 0.1657, 0.432], ["Si", "16e", 0.1591, 0.1878, 0.1652], ["Si", "16e", 0.1642, 0.6833, 0.952]]}}, "values": {"volume_Å3_per_atom": 11.87, "density_g_per_cm3": 5.3, "formation_energy_eV_per_atom": -0.424, "band_gap_eV": 0.0, "magnetic_order": "none"}, "measured": ["The calculation began from the structure of COD 2310427 (Knott et al., Acta Crystallographica, 1967)."], "notes_on_the_results": {"notes": ["Relaxed Mn₁₅Si₂₆: space group I-42d, 82 atoms in the primitive cell, 11.87 Å³ per atom, 5.30 g/cm³", "Neighbours: Mn1, Mn3, Mn5, Mn7 and Mn8 have 8 Si at 2.29 to 2.53 Å and 4 Mn at 2.94 to 2.96 Å. Mn2 has 10 Si (4 at 2.28 to 2.29 and 6 at 2.59 to 2.87 Å) and 4 Mn (2 at 2.91 and 2 at 2.92 Å). Mn4 and Mn6 have 8 Si at 2.27 to 2.59 Å and 4 Mn at 2.91 to 2.95 Å. Si1 has 4 Mn (2 at 2.34 and 2 at 2.40 Å) and 6 Si (2 at 2.68, 2 at 2.80 and 2 at 2.81 Å). Si2 has 5 Mn at 2.30 to 2.71 Å and 4 Si at 2.48 to 2.75 Å. Si3 has 5 Mn (4 at 2.31 to 2.49 and 1 at 2.87 Å) and 7 Si at 2.53 to 2.87 Å. Si4 has 4 Mn at 2.32 to 2.45 Å and 4 Si (1 at 2.60, 1 at 2.75 and 2 at 2.76 Å). Si5 and Si7 have 5 Mn at 2.27 to 2.59 Å and 5 Si at 2.43 to 2.75 Å. Si6 has 5 Mn at 2.29 to 2.59 Å and 7 Si at 2.44 to 2.93 Å.", "Formation energy: −0.424 eV per atom, from antiferromagnetic γ-Mn (space group I4/mmm, not its usual form) and Si (space group Fd-3m).", "Magnetism: undecided, since the lowest states are too close to rank with confidence. One has a net moment of 0.3 μB per formula unit, and the results here are for another, which has no moments.", "No state is clearly lower than this one, of those found from ten collinear starts. With the full k-points, and relaxed only where that promised a gain, this state lies 0.2 meV per magnetic atom above parallel spins. That is within these runs' error, and here the simpler state is shown. The atoms that count as magnetic here are 2/5 of the Mn.", "Band gap (optB86b-vdW): none, so it is a metal. Its Fermi level lies less than 0.1 eV below a gap of about 0.8 eV, with 2 holes between them for every 82 atoms. The density of states at the Fermi level, averaged over about 0.1 eV, is 0.48 per eV per atom."]}, "run_times": {"this_calculation": ["The learned potential PET-OMat, first guess at the structure, which DFT may not use (82 atoms): 13 s on 4 vCPUs (AMD EPYC).", "VASP, optB86b-vdW single point, 13 runs (82 atoms): from 19 min (49 k-points, light settings) to 5.4 h (49 k-points, spin-polarised, light settings) on 32 vCPUs, summing to 16 h.", "The learned potential PET-OMat, finite-difference Hessian to precondition DFT's relaxation, 2 runs (82 atoms): 17 to 22 s each on 4 vCPUs.", "VASP, optB86b-vdW relaxation, 2 runs (82 atoms, 49 k-points, spin-polarised, 5 steps): 3.7 to 3.8 h each on 32 vCPUs (Intel Xeon).", "VASP, optB86b-vdW single point with band energies (82 atoms, 49 k-points, bands at 35 k-points): 75 min on 32 vCPUs (AMD EPYC).", "Together these used 798 vCPU-hours."]}}